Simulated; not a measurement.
{"formula": "RbInSnCl6", "space_group": "P312", "property": "spin–orbit splittings at the band edges", "method": {"name": "r²SCAN with spin–orbit coupling", "program": "dft", "known_error": "In our tests on 11 semiconductors with no atom heavier than tellurium, r²SCAN's split-off energies were typically 5% under the measured ones (in Carrier and Wei, arXiv:cond-mat/0403409), while its gaps are usually too narrow, and its spin splittings have had only one test against measurement (Sakano et al., arXiv:1205.3005)."}, "notes": ["The bands, and so the gap, were made self-consistent with spin–orbit coupling, with no atom moved.", "Coordinates of k are in the reciprocal axes of the conventional cell.", "The remaining notes are on the crystal's structure and ground state.", "The gap of a halide in r²SCAN+rVV10 is typically 25 to 35% too narrow, by our tests."], "values": {"r²SCAN_gap_without_the_coupling_eV": 3.07, "r²SCAN_gap_with_the_coupling_eV": 3.06, "valence_top_at": "near k = (0.67, −0.33, 0.25)", "conduction_bottom_at": "Γ", "valence_spin_splitting_meV": 11, "conduction_spin_splitting_meV": 0, "conduction_spin_splitting_coefficient_α_eV_Å": "under 0.05"}, "structure": {"cell": {"a": 7.076, "c": 6.732}, "sites": [["Rb", "1a", 0, 0, 0], ["In", "1d", "1/3", "2/3", 0.5], ["Sn", "1f", "2/3", "1/3", 0.5], ["Cl", "6l", 0.0329, 0.387, 0.2802]], "relaxed_in": "r²SCAN+rVV10", "starting_structure": "a calculated one from the Alexandria database"}, "ground_state": {"method": "r²SCAN+rVV10", "program": "dft", "energy_above_hull_meV_per_atom": 50, "magnetic_order": "none"}, "notes_on_the_results": {"notes": ["Without the coupling, neither edge is a threefold level that lies clear of the other bands, so no split-off energy is given.", "Spins at the valence edge: the band's two branches lie 11 meV apart, with their spins along [0 0 1]. The edge is a valley away from the k-points at which time reversal makes them meet, so it has no linear coefficient.", "Spins at the conduction edge: the band's two branches lie within 1 meV of each other. Near Γ they have no splitting that is linear in k, or one with a coefficient under 0.05 eV Å. The fit gives about 0.012, which is too small to be resolved here."]}, "run_times": {"this_property": ["r²SCAN single point, 2 runs (9 atoms): 12 s (4×4×4 k-mesh) and 22 s (150 k-points) on 4 vCPUs (Intel Xeon).", "r²SCAN single point with band energies, 2 runs (9 atoms, 4×4×4 k-mesh): 22 s (bands at 27 k-points) and 29 s (bands at 35 k-points) on 4 vCPUs (Intel Xeon).", "r²SCAN+SOC single point with band energies (9 atoms, 4×4×4 k-mesh, with a search for the band edges over many further k-points): 30 s on 16 vCPUs (AMD EPYC).", "Together these used 14 vCPU-minutes."]}}